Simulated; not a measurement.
{"formula": "Sb", "space_group": "Pm-3m", "property": "dilute substitutional solute", "of": {"solute": "Cu"}, "method": {"name": "r²SCAN+rVV10 supercell, relaxed in a fixed cell and corrected for its strain", "program": "dft", "known_error": "In pure non-magnetic metals, plain r²SCAN missed 22 measured heats of solution by 0.13 eV on average and up to 0.5, 32 changes of volume by 0.6 Å³ and up to 3.8, with transition metals' the worst, and 18 bindings with a vacancy by 0.07 eV and up to 0.2, and all three heats at saturation were 0.3 to 0.7 eV too high."}, "notes": ["One atom of Cu took the place of one of Sb in a supercell of 54 atoms that repeats every 13.0 Å, and the atoms were relaxed in the fixed cell.", "The values leave out spin–orbit coupling.", "The remaining notes are on the crystal's structure and ground state.", "A measured crystal that otherwise matches it is reported with a distortion to a lower symmetry, which the calculated one lacks.", "A real form can lie above another if it is made at high pressure or temperature. DFT can also misrank two forms, as r²SCAN puts rutile above anatase, and hcp Co above bcc."], "caution": "The crystal's structure or ground state is in some doubt; see the notes after the results.", "values": {"heat_of_solution_from_its_element_eV": null, "heat_of_solution_at_saturation_eV": null, "change_of_volume_Å3_per_solute_atom": null, "strongest_binding_with_a_neighbouring_vacancy_eV": null}, "structure": {"cell": {"a": 3.072}, "sites": [["Sb", "1a", 0, 0, 0]], "relaxed_in": "r²SCAN+rVV10", "starting_structure": "a calculated one from the Materials Project"}, "ground_state": {"method": "r²SCAN+rVV10", "program": "dft", "energy_above_hull_meV_per_atom": 46, "magnetic_order": "none"}, "notes_on_the_results": {"notes": ["With the Cu on Sb, a check fails. The crystal itself has a lower form, into which the defect lets it relax. With the atom put back, the supercell of 54 atoms relaxes to 28 meV per atom under the crystal, or 1.52 eV in all. There Sb has moved furthest, by 0.16 Å, and to within 0.1 Å the space group is R-3m. With a lone vacancy of Sb, a check fails. The crystal itself has a lower form, into which the defect lets it relax. With the atom put back, the supercell of 54 atoms relaxes to 28 meV per atom under the crystal, or 1.52 eV in all. There Sb has moved furthest, by 0.16 Å, and to within 0.1 Å the space group is R-3m. So the numbers below are only as calculated, and none counts as a value.", "Its heat of solution is 1.01 eV, counted from fcc Cu (space group Fm-3m). None of the compounds of Cu that were calculated would form first, so the heat at saturation is the same. The higher the heat at saturation, the less dissolves. The host lies 46 meV per atom above the reference form of its element. The replaced atom is counted as joining the host itself, but the solute's chemical potential at saturation is the one beside that form, so where a compound sets it, that heat is lower than it would be beside the host. The heat at saturation isn't settled for this form of the host, and is only for information.", "Relaxing moves the nearest atoms: 6 Sb by 0.03 to 0.43 Å inwards. The Cu ends 0.04 Å off the site, and as nearest neighbours has 6 Sb at 2.63 to 3.06 Å. By the cell's stress and the host's bulk modulus, each atom of Cu would shrink the crystal by 24.5 Å³, or 85% of a mean atom's volume. For the fixed cell's strain, 0.05 eV has been taken off its energy there. For a large misfit, larger cells changed the heats by up to 0.2 eV in our three tests, and may change them by more. The solute is set against the supercell relaxed without it, which lies 1.52 eV under the undistorted crystal. The Cu has next to no moment.", "Its binding energy with a vacancy of Sb at 3.07 Å is 0.34 eV, so they attract. There the Cu moves 0.21 Å away from the empty site. That is counted from the solute and the vacancy in cells of their own, with every cell corrected for its strain. Each cell is also set against the host as that relaxes once the cell's defects are undone. Against the undistorted host, the binding of 0.34 eV would be −1.18 eV.", "No site between the atoms was calculated. Each cell was relaxed again after the Cu, or a lone vacancy's neighbour, had been pushed 0.3 Å off its place, so that no symmetry could hold it. That lowered the cell's energy by 1.21 eV for the lone Cu, 0.14 eV for the pair with a vacancy of Sb at 3.07 Å and 1.24 eV for the lone vacancy of Sb, and the results above are for those forms. A lower form may still have been missed. Zero-point motion and the entropy of vibrations are left out.", "The remaining notes are on the crystal's structure and ground state.", "Another structure of this formula, a measured one (COD 9009655) in space group R-3m, whose strongest bonds, judged by their lengths, form layers, lies 45 meV per atom below the crystal."]}, "run_times": {"this_property": ["Choice of a supercell: 3 s on 16 vCPUs (AMD EPYC).", "r²SCAN+rVV10 single point, 3 runs (1 atom, 6,750 k-points): 6 s each on 4 vCPUs (AMD EPYC), summing to 18 s.", "r²SCAN+rVV10 single point, 14 runs: from 23 s (54 atoms, 2×2×2 k-mesh, spin-polarised) to 5.0 min (54 atoms, 5×5×5 k-mesh) on 16 vCPUs (AMD EPYC), summing to 31 min.", "r²SCAN+rVV10 relaxation in a fixed cell, 12 runs (2×2×2 k-mesh): from 13 s (54 atoms, 5 steps) to 2.1 min (54 atoms, 9 steps) on 16 vCPUs, summing to 9.5 min.", "Together these used 11 vCPU-hours.", "Its runs, timed or not, include those on the perfect crystal, but not any shared ones behind its elements' energies and its competing phases."]}}